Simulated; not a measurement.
{"material": "amorphous Sn₀.₆Al₀.₄O₁.₈ on 4H-SiC", "family": "amorphous insulators on GaN and silicon carbide", "design": {"channel": "4H-SiC", "host": "Sn", "guest": "Al", "share": 0.4, "nitrogen": 0}, "what": "one periodic stack of amorphous Sn₀.₆Al₀.₄O₁.₈ and 4H-SiC(0001), with two interfaces", "formula": "Al16Sn24C120H24O84Si120", "method": "Quenched from the melt with the learned potential PET-MAD, and partly relaxed in r²SCAN with the channel's inner planes held. The barriers use this stack's line-up, HSE06 edges for the channel, and dielectric-dependent PBE0 edges for the vibrating glass. The channel is two mirrored halves, whose backs are capped with hydrogen and face each other across a gap.", "check_against_measurements": {"summary": "Barriers for holes were compared with 18 photoemission values from three groups, mostly of simple oxides on GaN. A change of insulator within one group's values was 0.63 eV off, against 1.03 eV for predicting no change, but among the metal oxides alone it was hardly better than predicting no change. Barriers for electrons failed the same check (1.6 eV off, no better than no change), and oxynitrides, the interface's own dipole and the other properties are unchecked.", "properties": {"barrier for holes": {"bar": "missed, with an error in a change of 0.63 eV, where 0.5 was allowed and predicting no change gives 1.03", "least_change_taken_as_resolved": "0.65 eV"}}, "failed": {"barrier for electrons": "an error in a change of 1.63 eV, against a bar of 0.50 and 1.60 for predicting no change"}}, "known_limit": "Against 12 measured cases on GaN and SiC, ten of this method's conduction edges were within about 0.8 eV, as often high as low. MgO's was about 3 eV too low, and that of an oxide of Al and Ti 1.5 eV too high. So a change in the barrier for electrons between insulators was no better than predicting none.", "caveats": ["By our own rule, a cell is partly crystallised if its cations' strongest Bragg peak is over half a perfect crystal's. Glassy ones have 0.15 to 0.4 of it, and some lie between.", "The hybrid's gaps of these glasses can miss those of real films by about 2 eV either way. Silica's is 9.9 eV against a measured 8.9 (Afanas'ev and Stesmans, 2000), and MgO's barriers on GaN are 2.3 eV for holes and 0.1 for electrons, against a measured 1.2 and 2.8 (Supardan and colleagues, 2019)."], "quench_ps": 13.8, "partly_crystallised": false, "strongest_bragg_peak_of_the_cations": 0.239, "barriers_ev": {"electrons": -1.402, "holes": 2.226}, "r2scan_gap_at_one_k_point_ev": 1.45, "largest_force_left_ev_angstrom": 0.052, "structure_from_learned_potential": {"lattice_angstrom": [[9.228, 5.328, 0.0], [-9.228, 5.328, 0.0], [0.0, 0.0, 45.636]], "sites_fractional": [["Si", 0.0023, 0.508, 0.6023], ["Si", 0.1687, 0.8371, 0.5995], ["Si", 0.0027, 0.0059, 0.6024], ["Si", 0.1659, 0.3361, 0.6013], ["Si", 0.3321, 0.665, 0.6023], ["Si", 0.3323, 0.1679, 0.5997], ["Si", 0.5001, 0.499, 0.5993], ["Si", 0.6708, 0.8315, 0.6028], ["Si", 0.502, 0.0015, 0.5991], ["Si", 0.6658, 0.3354, 0.5991], ["Si", 0.8333, 0.6672, 0.5999], ["Si", 0.833, 0.1693, 0.6007], ["C", 0.169, 0.6701, 0.587], ["C", 0.3346, 0.0022, 0.5859], ["C", 0.1667, 0.1698, 0.587], ["C", 0.3328, 0.5009, 0.5869], ["C", 0.5019, 0.8321, 0.5884], ["C", 0.4988, 0.3326, 0.5857], ["C", 0.6671, 0.667, 0.5863], ["C", 0.8344, 0.0015, 0.5878], ["C", 0.6673, 0.1686, 0.586], ["C", 0.8344, 0.5013, 0.5866], ["C", 0.0011, 0.8374, 0.5873], ["C", 0.0003, 0.3382, 0.5877], ["Si", 0.167, 0.6669, 0.5457], ["Si", 0.3334, 0.0003, 0.545], ["Si", 0.1662, 0.1672, 0.5456], ["Si", 0.3328, 0.5002, 0.5457], ["Si", 0.5004, 0.8325, 0.5462], ["Si", 0.4996, 0.3331, 0.5449], ["Si", 0.6668, 0.6671, 0.5454], ["Si", 0.8335, 0.9999, 0.5462], ["Si", 0.667, 0.167, 0.545], ["Si", 0.8338, 0.5001, 0.5454], ["Si", 0.0, 0.8344, 0.5457], ["Si", 0.0001, 0.3345, 0.546], ["C", 0.1667, 0.5, 0.5316], ["C", 0.3333, 0.8333, 0.5316], ["C", 0.1667, 1.0, 0.5316], ["C", 0.3333, 0.3333, 0.5316], ["C", 0.5, 0.6667, 0.5316], ["C", 0.5, 0.1667, 0.5316], ["C", 0.6667, 0.5, 0.5316], ["C", 0.8333, 0.8333, 0.5316], ["C", 0.6667, 1.0, 0.5316], ["C", 0.8333, 0.3333, 0.5316], ["C", 0.0, 0.6667, 0.5316], ["C", 0.0, 0.1667, 0.5316], ["Si", 0.1667, 0.5, 0.4902], ["Si", 0.3333, 0.8333, 0.4902], ["Si", 0.1667, 1.0, 0.4902], ["Si", 0.3333, 0.3333, 0.4902], ["Si", 0.5, 0.6667, 0.4902], ["Si", 0.5, 0.1667, 0.4902], ["Si", 0.6667, 0.5, 0.4902], ["Si", 0.8333, 0.8333, 0.4902], ["Si", 0.6667, 1.0, 0.4902], ["Si", 0.8333, 0.3333, 0.4902], ["Si", 0.0, 0.6667, 0.4902], ["Si", 0.0, 0.1667, 0.4902], ["C", 0.1667, 0.6667, 0.4763], ["C", 0.3333, 0.0, 0.4763], ["C", 0.1667, 0.1667, 0.4763], ["C", 0.3333, 0.5, 0.4763], ["C", 0.5, 0.8333, 0.4763], ["C", 0.5, 0.3333, 0.4763], ["C", 0.6667, 0.6667, 0.4763], ["C", 0.8333, 0.0, 0.4763], ["C", 0.6667, 0.1667, 0.4763], ["C", 0.8333, 0.5, 0.4763], ["C", 0.0, 0.8333, 0.4763], ["C", 0.0, 0.3333, 0.4763], ["Si", 0.1667, 0.6667, 0.435], ["Si", 0.3333, 0.0, 0.435], ["Si", 0.1667, 0.1667, 0.435], ["Si", 0.3333, 0.5, 0.435], ["Si", 0.5, 0.8333, 0.435], ["Si", 0.5, 0.3333, 0.435], ["Si", 0.6667, 0.6667, 0.435], ["Si", 0.8333, 0.0, 0.435], ["Si", 0.6667, 0.1667, 0.435], ["Si", 0.8333, 0.5, 0.435], ["Si", 0.0, 0.8333, 0.435], ["Si", 0.0, 0.3333, 0.435], ["C", 1.0, 0.5, 0.4213], ["C", 0.1667, 0.8333, 0.4213], ["C", 0.0, 0.0, 0.4213], ["C", 0.1667, 0.3333, 0.4213], ["C", 0.3333, 0.6667, 0.4213], ["C", 0.3333, 0.1667, 0.4213], ["C", 0.5, 0.5, 0.4213], ["C", 0.6667, 0.8333, 0.4213], ["C", 0.5, 1.0, 0.4213], ["C", 0.6667, 0.3333, 0.4213], ["C", 0.8333, 0.6667, 0.4213], ["C", 0.8333, 0.1667, 0.4213], ["Si", 1.0, 0.5, 0.3798], ["Si", 0.1667, 0.8333, 0.3798], ["Si", 0.0, 0.0, 0.3798], ["Si", 0.1667, 0.3333, 0.3798], ["Si", 0.3333, 0.6667, 0.3798], ["Si", 0.3333, 0.1667, 0.3798], ["Si", 0.5, 0.5, 0.3798], ["Si", 0.6667, 0.8333, 0.3798], ["Si", 0.5, 1.0, 0.3798], ["Si", 0.6667, 0.3333, 0.3798], ["Si", 0.8333, 0.6667, 0.3798], ["Si", 0.8333, 0.1667, 0.3798], ["C", 0.1667, 0.6667, 0.366], ["C", 0.3333, 0.0, 0.366], ["C", 0.1667, 0.1667, 0.366], ["C", 0.3333, 0.5, 0.366], ["C", 0.5, 0.8333, 0.366], ["C", 0.5, 0.3333, 0.366], ["C", 0.6667, 0.6667, 0.366], ["C", 0.8333, 0.0, 0.366], ["C", 0.6667, 0.1667, 0.366], ["C", 0.8333, 0.5, 0.366], ["C", 0.0, 0.8333, 0.366], ["C", 0.0, 0.3333, 0.366], ["H", 0.1667, 0.6667, 0.3425], ["H", 0.3333, 0.0, 0.3425], ["H", 0.1667, 0.1667, 0.3425], ["H", 0.3333, 0.5, 0.3425], ["H", 0.5, 0.8333, 0.3425], ["H", 0.5, 0.3333, 0.3425], ["H", 0.6667, 0.6667, 0.3425], ["H", 0.8333, 0.0, 0.3425], ["H", 0.6667, 0.1667, 0.3425], ["H", 0.8333, 0.5, 0.3425], ["H", 0.0, 0.8333, 0.3425], ["H", 0.0, 0.3333, 0.3425], ["Si", 0.0019, 0.503, 0.0005], ["Si", 0.1648, 0.8341, 0.9992], ["Si", 0.0018, 0.0004, 0.0007], ["Si", 0.1707, 0.3382, 0.0006], ["Si", 0.3342, 0.667, 0.0], ["Si", 0.3362, 0.1696, 0.9992], ["Si", 0.5045, 0.5033, 0.9993], ["Si", 0.6677, 0.8341, 0.9993], ["Si", 0.5038, 0.0024, 0.9991], ["Si", 0.6698, 0.3347, 0.9987], ["Si", 0.8347, 0.6724, 0.9996], ["Si", 0.8348, 0.1689, 0.9992], ["C", 0.1696, 0.6696, 0.0139], ["C", 0.3356, 0.0015, 0.0126], ["C", 0.1683, 0.169, 0.0137], ["C", 0.337, 0.5027, 0.014], ["C", 0.5013, 0.835, 0.0132], ["C", 0.5029, 0.3356, 0.013], ["C", 0.668, 0.6693, 0.014], ["C", 0.834, 0.0011, 0.0131], ["C", 0.6682, 0.1682, 0.0136], ["C", 0.8337, 0.5034, 0.0132], ["C", 0.0005, 0.8347, 0.0147], ["C", 0.0017, 0.3346, 0.0138], ["Si", 0.1673, 0.6674, 0.0549], ["Si", 0.3339, 0.0003, 0.0544], ["Si", 0.167, 0.167, 0.055], ["Si", 0.3341, 0.5005, 0.0551], ["Si", 0.5002, 0.8337, 0.0548], ["Si", 0.5007, 0.3338, 0.0545], ["Si", 0.667, 0.6671, 0.055], ["Si", 0.8332, 1.0, 0.0547], ["Si", 0.6667, 0.1669, 0.0548], ["Si", 0.833, 0.5006, 0.0546], ["Si", 0.9999, 0.8332, 0.0553], ["Si", 0.0001, 0.3332, 0.055], ["C", 0.1667, 0.5, 0.0688], ["C", 0.3333, 0.8333, 0.0688], ["C", 0.1667, 1.0, 0.0688], ["C", 0.3333, 0.3333, 0.0688], ["C", 0.5, 0.6667, 0.0688], ["C", 0.5, 0.1667, 0.0688], ["C", 0.6667, 0.5, 0.0688], ["C", 0.8333, 0.8333, 0.0688], ["C", 0.6667, 1.0, 0.0688], ["C", 0.8333, 0.3333, 0.0688], ["C", 0.0, 0.6667, 0.0688], ["C", 0.0, 0.1667, 0.0688], ["Si", 0.1667, 0.5, 0.1103], ["Si", 0.3333, 0.8333, 0.1103], ["Si", 0.1667, 1.0, 0.1103], ["Si", 0.3333, 0.3333, 0.1103], ["Si", 0.5, 0.6667, 0.1103], ["Si", 0.5, 0.1667, 0.1103], ["Si", 0.6667, 0.5, 0.1103], ["Si", 0.8333, 0.8333, 0.1103], ["Si", 0.6667, 1.0, 0.1103], ["Si", 0.8333, 0.3333, 0.1103], ["Si", 0.0, 0.6667, 0.1103], ["Si", 0.0, 0.1667, 0.1103], ["C", 0.1667, 0.6667, 0.1242], ["C", 0.3333, 0.0, 0.1242], ["C", 0.1667, 0.1667, 0.1242], ["C", 0.3333, 0.5, 0.1242], ["C", 0.5, 0.8333, 0.1242], ["C", 0.5, 0.3333, 0.1242], ["C", 0.6667, 0.6667, 0.1242], ["C", 0.8333, 0.0, 0.1242], ["C", 0.6667, 0.1667, 0.1242], ["C", 0.8333, 0.5, 0.1242], ["C", 0.0, 0.8333, 0.1242], ["C", 0.0, 0.3333, 0.1242], ["Si", 0.1667, 0.6667, 0.1655], ["Si", 0.3333, 0.0, 0.1655], ["Si", 0.1667, 0.1667, 0.1655], ["Si", 0.3333, 0.5, 0.1655], ["Si", 0.5, 0.8333, 0.1655], ["Si", 0.5, 0.3333, 0.1655], ["Si", 0.6667, 0.6667, 0.1655], ["Si", 0.8333, 0.0, 0.1655], ["Si", 0.6667, 0.1667, 0.1655], ["Si", 0.8333, 0.5, 0.1655], ["Si", 0.0, 0.8333, 0.1655], ["Si", 0.0, 0.3333, 0.1655], ["C", 1.0, 0.5, 0.1792], ["C", 0.1667, 0.8333, 0.1792], ["C", 0.0, 0.0, 0.1792], ["C", 0.1667, 0.3333, 0.1792], ["C", 0.3333, 0.6667, 0.1792], ["C", 0.3333, 0.1667, 0.1792], ["C", 0.5, 0.5, 0.1792], ["C", 0.6667, 0.8333, 0.1792], ["C", 0.5, 1.0, 0.1792], ["C", 0.6667, 0.3333, 0.1792], ["C", 0.8333, 0.6667, 0.1792], ["C", 0.8333, 0.1667, 0.1792], ["Si", 1.0, 0.5, 0.2207], ["Si", 0.1667, 0.8333, 0.2207], ["Si", 0.0, 0.0, 0.2207], ["Si", 0.1667, 0.3333, 0.2207], ["Si", 0.3333, 0.6667, 0.2207], ["Si", 0.3333, 0.1667, 0.2207], ["Si", 0.5, 0.5, 0.2207], ["Si", 0.6667, 0.8333, 0.2207], ["Si", 0.5, 1.0, 0.2207], ["Si", 0.6667, 0.3333, 0.2207], ["Si", 0.8333, 0.6667, 0.2207], ["Si", 0.8333, 0.1667, 0.2207], ["C", 0.1667, 0.6667, 0.2345], ["C", 0.3333, 0.0, 0.2345], ["C", 0.1667, 0.1667, 0.2345], ["C", 0.3333, 0.5, 0.2345], ["C", 0.5, 0.8333, 0.2345], ["C", 0.5, 0.3333, 0.2345], ["C", 0.6667, 0.6667, 0.2345], ["C", 0.8333, 0.0, 0.2345], ["C", 0.6667, 0.1667, 0.2345], ["C", 0.8333, 0.5, 0.2345], ["C", 0.0, 0.8333, 0.2345], ["C", 0.0, 0.3333, 0.2345], ["H", 0.1667, 0.6667, 0.258], ["H", 0.3333, 0.0, 0.258], ["H", 0.1667, 0.1667, 0.258], ["H", 0.3333, 0.5, 0.258], ["H", 0.5, 0.8333, 0.258], ["H", 0.5, 0.3333, 0.258], ["H", 0.6667, 0.6667, 0.258], ["H", 0.8333, 0.0, 0.258], ["H", 0.6667, 0.1667, 0.258], ["H", 0.8333, 0.5, 0.258], ["H", 0.0, 0.8333, 0.258], ["H", 0.0, 0.3333, 0.258], ["O", 0.0302, 0.1801, 0.912], ["Sn", 0.5052, 0.3679, 0.9066], ["O", 0.2712, 0.4598, 0.7357], ["O", 0.2863, 0.2066, 0.7569], ["Al", 0.0096, 0.8311, 0.9416], ["Sn", 0.6418, 0.266, 0.7269], ["O", 0.7284, 0.4101, 0.76], ["O", 0.648, 0.8747, 0.7374], ["O", 0.7581, 0.3372, 0.6911], ["O", 0.0092, 0.5316, 0.6376], ["O", 0.7632, 0.6426, 0.7984], ["Sn", 0.9753, 0.9952, 0.8887], ["O", 0.8902, 0.3567, 0.9127], ["Al", 0.3226, 0.223, 0.7966], ["Al", 0.0328, 0.3334, 0.8971], ["O", 0.8955, 0.2512, 0.8067], ["O", 0.6549, 0.3303, 0.6353], ["O", 0.6812, 0.5528, 0.9131], ["O", 0.0355, 0.3549, 0.858], ["O", 0.3347, 0.176, 0.9636], ["Sn", 0.0059, 0.1729, 0.8292], ["O", 0.4991, 0.659, 0.9214], ["O", 0.6532, 0.0104, 0.9109], ["O", 0.3172, 0.6493, 0.6378], ["O", 0.447, 0.6725, 0.6939], ["Sn", 0.0073, 0.8975, 0.7205], ["O", 0.6198, 0.7901, 0.8607], ["Sn", 0.496, 0.8369, 0.9355], ["Al", 0.1522, 0.5557, 0.7331], ["Al", 0.6269, 0.4816, 0.7801], ["Al", 0.8715, 0.3397, 0.7738], ["O", 0.0112, 0.0168, 0.6383], ["O", 0.3224, 0.3904, 0.68], ["O", 0.0013, 0.674, 0.9177], ["O", 0.4735, 0.315, 0.7147], ["O", 0.833, 0.1677, 0.9637], ["O", 0.3395, 0.6607, 0.9637], ["Sn", 0.5055, 0.3548, 0.6642], ["Sn", 0.4685, 0.8365, 0.8065], ["Al", 0.3253, 0.5125, 0.9381], ["O", 0.5629, 0.2143, 0.9088], ["O", 0.0116, 0.9979, 0.9646], ["O", 0.4595, 0.9989, 0.8623], ["Sn", 0.8801, 0.3869, 0.8383], ["Sn", 0.2902, 0.8021, 0.8705], ["Al", 0.2978, 0.5471, 0.6695], ["O", 0.5814, 0.5703, 0.7513], ["O", 0.5924, 0.7498, 0.7919], ["O", 0.3251, 0.3574, 0.9187], ["O", 0.3238, 0.7986, 0.9117], ["O", 0.6813, 0.8208, 0.6382], ["O", 0.8521, 0.9069, 0.6953], ["O", 0.1821, 0.0829, 0.6965], ["O", 0.1271, 0.9916, 0.916], ["Sn", 0.4588, 0.506, 0.7161], ["Sn", 0.7377, 0.8023, 0.8255], ["O", 0.6604, 0.9834, 0.8206], ["O", 0.6445, 0.0199, 0.6914], ["Sn", 0.6793, 0.1787, 0.6615], ["O", 0.1661, 0.4932, 0.9159], ["O", 0.3255, 0.7111, 0.8365], ["O", 0.1866, 0.8549, 0.6358], ["O", 0.3075, 0.864, 0.6826], ["Sn", 0.1729, 0.1706, 0.9409], ["Sn", 0.864, 0.6587, 0.8866], ["O", 0.8881, 0.8105, 0.8564], ["Al", 0.6915, 0.7589, 0.7585], ["Sn", 0.1041, 0.6883, 0.6681], ["Sn", 0.0955, 0.922, 0.8278], ["Al", 0.9227, 0.6487, 0.778], ["O", 0.9308, 0.9666, 0.8098], ["O", 0.5002, 0.0125, 0.635], ["O", 0.8633, 0.7676, 0.7506], ["O", 0.7684, 0.1928, 0.7466], ["O", 0.6719, 0.3279, 0.9631], ["O", 0.4936, 0.3606, 0.8009], ["Sn", 0.1358, 0.2715, 0.7561], ["Sn", 0.7081, 0.2003, 0.9359], ["O", 0.0781, 0.7946, 0.7939], ["O", 0.8539, 0.8169, 0.9149], ["O", 0.973, 0.7498, 0.687], ["O", 0.839, 0.6632, 0.6352], ["O", 0.1903, 0.3495, 0.9644], ["O", 0.153, 0.555, 0.6916], ["Al", 0.6653, 0.6733, 0.9412], ["O", 0.162, 0.3383, 0.6372], ["O", 0.0036, 0.5033, 0.9659], ["O", 0.1733, 0.2664, 0.8], ["O", 0.5159, 0.5196, 0.9635], ["O", 0.8323, 0.697, 0.9637], ["O", 0.0363, 0.3916, 0.7547], ["O", 0.5004, 0.4901, 0.6345], ["O", 0.6314, 0.555, 0.6863], ["Al", 0.5379, 0.1883, 0.8685], ["O", 0.9806, 0.0715, 0.7437], ["O", 0.3727, 0.906, 0.7827], ["O", 0.1904, 0.9355, 0.7391], ["O", 0.113, 0.8039, 0.8614], ["O", 0.824, 0.1708, 0.6361], ["O", 0.8672, 0.0722, 0.8647], ["Al", 0.2082, 0.8126, 0.7635], ["O", 0.2843, 0.0692, 0.8147], ["Sn", 0.8157, 0.0644, 0.7191], ["Sn", 0.7748, 0.7445, 0.6663], ["Al", 0.3219, 0.1189, 0.7264], ["O", 0.1436, 0.8289, 0.9644], ["O", 0.4645, 0.0699, 0.7299], ["Al", 0.0278, 0.5305, 0.9297], ["O", 0.5198, 0.0023, 0.9626], ["O", 0.4686, 0.303, 0.8661], ["O", 0.0476, 0.6397, 0.7503], ["O", 0.7067, 0.215, 0.8566], ["O", 0.9754, 0.2121, 0.6931], ["O", 0.9071, 0.4876, 0.7994], ["O", 0.6591, 0.8233, 0.9629], ["Al", 0.3468, 0.0049, 0.6553], ["Sn", 0.4598, 0.865, 0.7126], ["O", 0.3289, 0.1587, 0.636], ["Sn", 0.1075, 0.1815, 0.6681], ["Sn", 0.655, 0.9963, 0.8648], ["O", 0.1141, 0.0959, 0.8549], ["O", 0.3037, 0.7354, 0.7398], ["O", 0.8173, 0.504, 0.8596], ["O", 0.4813, 0.1587, 0.6757]]}, "structure_after_r2scan": {"lattice_angstrom": [[9.228, 5.328, 0.0], [-9.228, 5.328, 0.0], [0.0, 0.0, 45.636]], "sites_fractional": [["Si", 0.9989, 0.5044, 0.6017], ["Si", 0.1664, 0.8343, 0.5999], ["Si", 0.9997, 0.002, 0.6018], ["Si", 0.1651, 0.3347, 0.6013], ["Si", 0.3284, 0.6631, 0.6016], ["Si", 0.3294, 0.1645, 0.5991], ["Si", 0.4981, 0.5006, 0.5991], ["Si", 0.6638, 0.8311, 0.6015], ["Si", 0.4997, 0.0, 0.5985], ["Si", 0.6656, 0.3333, 0.5989], ["Si", 0.8276, 0.6667, 0.602], ["Si", 0.832, 0.1668, 0.6004], ["C", 0.1659, 0.6679, 0.5869], ["C", 0.332, 0.0002, 0.5859], ["C", 0.1648, 0.1681, 0.587], ["C", 0.331, 0.4996, 0.5869], ["C", 0.4969, 0.8309, 0.5876], ["C", 0.4975, 0.3325, 0.5865], ["C", 0.664, 0.6666, 0.5864], ["C", 0.8318, 0.999, 0.5876], ["C", 0.6663, 0.1671, 0.5859], ["C", 0.8315, 0.5015, 0.5873], ["C", 0.998, 0.8334, 0.5881], ["C", 0.9994, 0.3356, 0.5878], ["Si", 0.1666, 0.6667, 0.5456], ["Si", 0.3328, 0.9998, 0.5448], ["Si", 0.166, 0.167, 0.5455], ["Si", 0.3326, 0.5, 0.5454], ["Si", 0.4992, 0.8322, 0.5457], ["Si", 0.4995, 0.3332, 0.545], ["Si", 0.6665, 0.6669, 0.5454], ["Si", 0.8331, 0.9994, 0.5459], ["Si", 0.667, 0.1668, 0.5449], ["Si", 0.8333, 0.5006, 0.5457], ["Si", 0.9992, 0.833, 0.546], ["Si", 0.0001, 0.3339, 0.5459], ["C", 0.1667, 0.5, 0.5316], ["C", 0.3333, 0.8333, 0.5316], ["C", 0.1667, 1.0, 0.5316], ["C", 0.3333, 0.3333, 0.5316], ["C", 0.5, 0.6667, 0.5316], ["C", 0.5, 0.1667, 0.5316], ["C", 0.6667, 0.5, 0.5316], ["C", 0.8333, 0.8333, 0.5316], ["C", 0.6667, 1.0, 0.5316], ["C", 0.8333, 0.3333, 0.5316], ["C", 0.0, 0.6667, 0.5316], ["C", 0.0, 0.1667, 0.5316], ["Si", 0.1667, 0.5, 0.4902], ["Si", 0.3333, 0.8333, 0.4902], ["Si", 0.1667, 1.0, 0.4902], ["Si", 0.3333, 0.3333, 0.4902], ["Si", 0.5, 0.6667, 0.4902], ["Si", 0.5, 0.1667, 0.4902], ["Si", 0.6667, 0.5, 0.4902], ["Si", 0.8333, 0.8333, 0.4902], ["Si", 0.6667, 1.0, 0.4902], ["Si", 0.8333, 0.3333, 0.4902], ["Si", 0.0, 0.6667, 0.4902], ["Si", 0.0, 0.1667, 0.4902], ["C", 0.1667, 0.6667, 0.4763], ["C", 0.3333, 0.0, 0.4763], ["C", 0.1667, 0.1667, 0.4763], ["C", 0.3333, 0.5, 0.4763], ["C", 0.5, 0.8333, 0.4763], ["C", 0.5, 0.3333, 0.4763], ["C", 0.6667, 0.6667, 0.4763], ["C", 0.8333, 0.0, 0.4763], ["C", 0.6667, 0.1667, 0.4763], ["C", 0.8333, 0.5, 0.4763], ["C", 0.0, 0.8333, 0.4763], ["C", 0.0, 0.3333, 0.4763], ["Si", 0.1667, 0.6667, 0.435], ["Si", 0.3333, 0.0, 0.435], ["Si", 0.1667, 0.1667, 0.435], ["Si", 0.3333, 0.5, 0.435], ["Si", 0.5, 0.8333, 0.435], ["Si", 0.5, 0.3333, 0.435], ["Si", 0.6667, 0.6667, 0.435], ["Si", 0.8333, 0.0, 0.435], ["Si", 0.6667, 0.1667, 0.435], ["Si", 0.8333, 0.5, 0.435], ["Si", 0.0, 0.8333, 0.435], ["Si", 0.0, 0.3333, 0.435], ["C", 1.0, 0.5, 0.4213], ["C", 0.1667, 0.8333, 0.4213], ["C", 0.0, 0.0, 0.4213], ["C", 0.1667, 0.3333, 0.4213], ["C", 0.3333, 0.6667, 0.4213], ["C", 0.3333, 0.1667, 0.4213], ["C", 0.5, 0.5, 0.4213], ["C", 0.6667, 0.8333, 0.4213], ["C", 0.5, 1.0, 0.4213], ["C", 0.6667, 0.3333, 0.4213], ["C", 0.8333, 0.6667, 0.4213], ["C", 0.8333, 0.1667, 0.4213], ["Si", 1.0, 0.5, 0.3798], ["Si", 0.1667, 0.8333, 0.3798], ["Si", 0.0, 0.0, 0.3798], ["Si", 0.1667, 0.3333, 0.3798], ["Si", 0.3333, 0.6667, 0.3798], ["Si", 0.3333, 0.1667, 0.3798], ["Si", 0.5, 0.5, 0.3798], ["Si", 0.6667, 0.8333, 0.3798], ["Si", 0.5, 1.0, 0.3798], ["Si", 0.6667, 0.3333, 0.3798], ["Si", 0.8333, 0.6667, 0.3798], ["Si", 0.8333, 0.1667, 0.3798], ["C", 0.1667, 0.6667, 0.366], ["C", 0.3333, 0.0, 0.366], ["C", 0.1667, 0.1667, 0.366], ["C", 0.3333, 0.5, 0.366], ["C", 0.5, 0.8333, 0.366], ["C", 0.5, 0.3333, 0.366], ["C", 0.6667, 0.6667, 0.366], ["C", 0.8333, 0.0, 0.366], ["C", 0.6667, 0.1667, 0.366], ["C", 0.8333, 0.5, 0.366], ["C", 0.0, 0.8333, 0.366], ["C", 0.0, 0.3333, 0.366], ["H", 0.1667, 0.6667, 0.3425], ["H", 0.3333, 0.0, 0.3425], ["H", 0.1667, 0.1667, 0.3425], ["H", 0.3333, 0.5, 0.3425], ["H", 0.5, 0.8333, 0.3425], ["H", 0.5, 0.3333, 0.3425], ["H", 0.6667, 0.6667, 0.3425], ["H", 0.8333, 0.0, 0.3425], ["H", 0.6667, 0.1667, 0.3425], ["H", 0.8333, 0.5, 0.3425], ["H", 0.0, 0.8333, 0.3425], ["H", 0.0, 0.3333, 0.3425], ["Si", 0.0021, 0.5002, 0.0009], ["Si", 0.1645, 0.8312, 0.9996], ["Si", 0.0009, 0.9971, 0.0012], ["Si", 0.1697, 0.3349, 0.0009], ["Si", 0.3336, 0.6637, 0.0003], ["Si", 0.3362, 0.1669, 0.9991], ["Si", 0.5033, 0.4998, 0.9996], ["Si", 0.6675, 0.8313, 0.9997], ["Si", 0.5041, 0.9998, 0.9993], ["Si", 0.6698, 0.3318, 0.9988], ["Si", 0.8343, 0.6688, 0.0003], ["Si", 0.8355, 0.1658, 0.9998], ["C", 0.1695, 0.6672, 0.0139], ["C", 0.3358, 0.9994, 0.0123], ["C", 0.1682, 0.1663, 0.0136], ["C", 0.3363, 0.4996, 0.014], ["C", 0.5009, 0.8323, 0.013], ["C", 0.5029, 0.333, 0.0128], ["C", 0.6672, 0.6661, 0.0139], ["C", 0.8338, 0.9982, 0.0133], ["C", 0.6685, 0.1658, 0.0135], ["C", 0.8338, 0.5006, 0.0131], ["C", 0.0002, 0.8321, 0.0148], ["C", 0.0017, 0.3322, 0.0139], ["Si", 0.1673, 0.667, 0.055], ["Si", 0.334, 0.9999, 0.0544], ["Si", 0.167, 0.1666, 0.0551], ["Si", 0.3339, 0.4999, 0.0552], ["Si", 0.5, 0.8332, 0.0549], ["Si", 0.5007, 0.3333, 0.0546], ["Si", 0.6667, 0.6665, 0.0551], ["Si", 0.8331, 0.9994, 0.055], ["Si", 0.6667, 0.1665, 0.0549], ["Si", 0.833, 0.5001, 0.0548], ["Si", 0.9997, 0.8328, 0.0555], ["Si", 0.0001, 0.3328, 0.0551], ["C", 0.1667, 0.5, 0.0688], ["C", 0.3333, 0.8333, 0.0688], ["C", 0.1667, 1.0, 0.0688], ["C", 0.3333, 0.3333, 0.0688], ["C", 0.5, 0.6667, 0.0688], ["C", 0.5, 0.1667, 0.0688], ["C", 0.6667, 0.5, 0.0688], ["C", 0.8333, 0.8333, 0.0688], ["C", 0.6667, 1.0, 0.0688], ["C", 0.8333, 0.3333, 0.0688], ["C", 0.0, 0.6667, 0.0688], ["C", 0.0, 0.1667, 0.0688], ["Si", 0.1667, 0.5, 0.1103], ["Si", 0.3333, 0.8333, 0.1103], ["Si", 0.1667, 1.0, 0.1103], ["Si", 0.3333, 0.3333, 0.1103], ["Si", 0.5, 0.6667, 0.1103], ["Si", 0.5, 0.1667, 0.1103], ["Si", 0.6667, 0.5, 0.1103], ["Si", 0.8333, 0.8333, 0.1103], ["Si", 0.6667, 1.0, 0.1103], ["Si", 0.8333, 0.3333, 0.1103], ["Si", 0.0, 0.6667, 0.1103], ["Si", 0.0, 0.1667, 0.1103], ["C", 0.1667, 0.6667, 0.1242], ["C", 0.3333, 0.0, 0.1242], ["C", 0.1667, 0.1667, 0.1242], ["C", 0.3333, 0.5, 0.1242], ["C", 0.5, 0.8333, 0.1242], ["C", 0.5, 0.3333, 0.1242], ["C", 0.6667, 0.6667, 0.1242], ["C", 0.8333, 0.0, 0.1242], ["C", 0.6667, 0.1667, 0.1242], ["C", 0.8333, 0.5, 0.1242], ["C", 0.0, 0.8333, 0.1242], ["C", 0.0, 0.3333, 0.1242], ["Si", 0.1667, 0.6667, 0.1655], ["Si", 0.3333, 0.0, 0.1655], ["Si", 0.1667, 0.1667, 0.1655], ["Si", 0.3333, 0.5, 0.1655], ["Si", 0.5, 0.8333, 0.1655], ["Si", 0.5, 0.3333, 0.1655], ["Si", 0.6667, 0.6667, 0.1655], ["Si", 0.8333, 0.0, 0.1655], ["Si", 0.6667, 0.1667, 0.1655], ["Si", 0.8333, 0.5, 0.1655], ["Si", 0.0, 0.8333, 0.1655], ["Si", 0.0, 0.3333, 0.1655], ["C", 1.0, 0.5, 0.1792], ["C", 0.1667, 0.8333, 0.1792], ["C", 0.0, 0.0, 0.1792], ["C", 0.1667, 0.3333, 0.1792], ["C", 0.3333, 0.6667, 0.1792], ["C", 0.3333, 0.1667, 0.1792], ["C", 0.5, 0.5, 0.1792], ["C", 0.6667, 0.8333, 0.1792], ["C", 0.5, 1.0, 0.1792], ["C", 0.6667, 0.3333, 0.1792], ["C", 0.8333, 0.6667, 0.1792], ["C", 0.8333, 0.1667, 0.1792], ["Si", 1.0, 0.5, 0.2207], ["Si", 0.1667, 0.8333, 0.2207], ["Si", 0.0, 0.0, 0.2207], ["Si", 0.1667, 0.3333, 0.2207], ["Si", 0.3333, 0.6667, 0.2207], ["Si", 0.3333, 0.1667, 0.2207], ["Si", 0.5, 0.5, 0.2207], ["Si", 0.6667, 0.8333, 0.2207], ["Si", 0.5, 1.0, 0.2207], ["Si", 0.6667, 0.3333, 0.2207], ["Si", 0.8333, 0.6667, 0.2207], ["Si", 0.8333, 0.1667, 0.2207], ["C", 0.1667, 0.6667, 0.2345], ["C", 0.3333, 0.0, 0.2345], ["C", 0.1667, 0.1667, 0.2345], ["C", 0.3333, 0.5, 0.2345], ["C", 0.5, 0.8333, 0.2345], ["C", 0.5, 0.3333, 0.2345], ["C", 0.6667, 0.6667, 0.2345], ["C", 0.8333, 0.0, 0.2345], ["C", 0.6667, 0.1667, 0.2345], ["C", 0.8333, 0.5, 0.2345], ["C", 0.0, 0.8333, 0.2345], ["C", 0.0, 0.3333, 0.2345], ["H", 0.1667, 0.6667, 0.258], ["H", 0.3333, 0.0, 0.258], ["H", 0.1667, 0.1667, 0.258], ["H", 0.3333, 0.5, 0.258], ["H", 0.5, 0.8333, 0.258], ["H", 0.5, 0.3333, 0.258], ["H", 0.6667, 0.6667, 0.258], ["H", 0.8333, 0.0, 0.258], ["H", 0.6667, 0.1667, 0.258], ["H", 0.8333, 0.5, 0.258], ["H", 0.0, 0.8333, 0.258], ["H", 0.0, 0.3333, 0.258], ["O", 0.0254, 0.1655, 0.9108], ["Sn", 0.5021, 0.3509, 0.9114], ["O", 0.2629, 0.4212, 0.7347], ["O", 0.2595, 0.1601, 0.7575], ["Al", 0.0072, 0.8229, 0.9427], ["Sn", 0.6322, 0.2325, 0.7267], ["O", 0.718, 0.3736, 0.7605], ["O", 0.6358, 0.8442, 0.7343], ["O", 0.7605, 0.3069, 0.6927], ["O", 0.0013, 0.5214, 0.637], ["O", 0.7568, 0.6012, 0.7987], ["Sn", 0.9723, 0.9774, 0.8886], ["O", 0.8906, 0.3459, 0.9135], ["Al", 0.3098, 0.1971, 0.7957], ["Al", 0.0324, 0.3226, 0.8972], ["O", 0.8838, 0.2184, 0.8065], ["O", 0.6535, 0.3219, 0.6354], ["O", 0.6784, 0.5394, 0.9144], ["O", 0.0266, 0.3244, 0.8578], ["O", 0.334, 0.1732, 0.9631], ["Sn", 0.9952, 0.143, 0.8289], ["O", 0.5012, 0.6538, 0.9209], ["O", 0.6515, 0.996, 0.9097], ["O", 0.308, 0.6392, 0.6376], ["O", 0.4671, 0.6351, 0.6881], ["Sn", 0.996, 0.8436, 0.7169], ["O", 0.5897, 0.7691, 0.8489], ["Sn", 0.4961, 0.8297, 0.9362], ["Al", 0.1466, 0.5189, 0.7304], ["Al", 0.6177, 0.4501, 0.7785], ["Al", 0.8619, 0.3054, 0.7729], ["O", 0.0105, 0.0127, 0.6375], ["O", 0.3194, 0.3471, 0.6797], ["O", 0.0021, 0.6633, 0.9184], ["O", 0.4625, 0.2753, 0.7219], ["O", 0.836, 0.1607, 0.9641], ["O", 0.3413, 0.6546, 0.9639], ["Sn", 0.4969, 0.3326, 0.66], ["Sn", 0.4647, 0.7998, 0.8122], ["Al", 0.3278, 0.5055, 0.9388], ["O", 0.5601, 0.1993, 0.9109], ["O", 0.009, 0.9914, 0.9649], ["O", 0.4496, 0.9897, 0.8665], ["Sn", 0.8773, 0.3629, 0.8377], ["Sn", 0.2781, 0.795, 0.874], ["Al", 0.2984, 0.5077, 0.664], ["O", 0.5747, 0.5473, 0.751], ["O", 0.6126, 0.7503, 0.7903], ["O", 0.3213, 0.3473, 0.9189], ["O", 0.3169, 0.7876, 0.9147], ["O", 0.6535, 0.8207, 0.6372], ["O", 0.8297, 0.8535, 0.694], ["O", 0.1746, 0.0446, 0.6958], ["O", 0.125, 0.9826, 0.9165], ["Sn", 0.4499, 0.4614, 0.7164], ["Sn", 0.7385, 0.7564, 0.8236], ["O", 0.6192, 0.9957, 0.8203], ["O", 0.6416, 0.9973, 0.6896], ["Sn", 0.6771, 0.163, 0.661], ["O", 0.1661, 0.4828, 0.9157], ["O", 0.3016, 0.692, 0.8412], ["O", 0.1894, 0.848, 0.6362], ["O", 0.3211, 0.8474, 0.6811], ["Sn", 0.1664, 0.1621, 0.9415], ["Sn", 0.8583, 0.6368, 0.8883], ["O", 0.8601, 0.7755, 0.8586], ["Al", 0.6879, 0.7371, 0.7559], ["Sn", 0.1271, 0.667, 0.6665], ["Sn", 0.0967, 0.9009, 0.8261], ["Al", 0.9186, 0.6155, 0.7778], ["O", 0.9267, 0.9338, 0.81], ["O", 0.4994, 0.0097, 0.6346], ["O", 0.8557, 0.7329, 0.75], ["O", 0.7596, 0.1579, 0.7457], ["O", 0.6714, 0.3218, 0.9629], ["O", 0.4762, 0.3427, 0.7992], ["Sn", 0.1171, 0.2308, 0.7547], ["Sn", 0.7082, 0.189, 0.937], ["O", 0.0708, 0.7637, 0.7939], ["O", 0.8519, 0.8043, 0.9156], ["O", 0.9931, 0.699, 0.6898], ["O", 0.812, 0.666, 0.6374], ["O", 0.1889, 0.3433, 0.9644], ["O", 0.1654, 0.5217, 0.6889], ["Al", 0.6658, 0.6678, 0.9418], ["O", 0.1743, 0.3395, 0.6381], ["O", 0.0053, 0.4975, 0.9662], ["O", 0.1581, 0.2352, 0.7992], ["O", 0.5118, 0.5134, 0.9633], ["O", 0.8311, 0.6909, 0.9641], ["O", 0.0268, 0.3575, 0.753], ["O", 0.4943, 0.4948, 0.6357], ["O", 0.6206, 0.5042, 0.687], ["Al", 0.5354, 0.1792, 0.8707], ["O", 0.9616, 0.0308, 0.7432], ["O", 0.3553, 0.8288, 0.7831], ["O", 0.1797, 0.8964, 0.7392], ["O", 0.1055, 0.8041, 0.8634], ["O", 0.8265, 0.1675, 0.636], ["O", 0.851, 0.0334, 0.8628], ["Al", 0.2002, 0.7712, 0.7627], ["O", 0.2863, 0.0473, 0.8138], ["Sn", 0.8107, 0.0319, 0.7166], ["Sn", 0.6868, 0.6995, 0.6655], ["Al", 0.3084, 0.0798, 0.7277], ["O", 0.1431, 0.8246, 0.9648], ["O", 0.4559, 0.0325, 0.7303], ["Al", 0.0297, 0.52, 0.9302], ["O", 0.5244, 0.9996, 0.9624], ["O", 0.4786, 0.3038, 0.8694], ["O", 0.0423, 0.6023, 0.7506], ["O", 0.7058, 0.2076, 0.8593], ["O", 0.9792, 0.1825, 0.6932], ["O", 0.9039, 0.4559, 0.7985], ["O", 0.6586, 0.8175, 0.963], ["Al", 0.3456, 0.9907, 0.6561], ["Sn", 0.4592, 0.8482, 0.7129], ["O", 0.3278, 0.1542, 0.6361], ["Sn", 0.1143, 0.1604, 0.6679], ["Sn", 0.6461, 0.9861, 0.8632], ["O", 0.1066, 0.0709, 0.8541], ["O", 0.2944, 0.7005, 0.7349], ["O", 0.8529, 0.5049, 0.8592], ["O", 0.4789, 0.1472, 0.6766]]}, "definitions": "The barrier for holes is the channel's valence edge less the insulator's, and that for electrons is the insulator's conduction edge less the channel's. By our own rule, the glass's valence edge passes over one filled level for every 20 anions, which in oxides usually puts it 0.2 to 0.7 eV under the highest, and with nitrogen can put it further. Its conduction edge passes over up to as many empty levels that are spread over fewer than ten atoms.", "run_times": ["r²SCAN and HSE06 on the channel's crystal (8 atoms): 8 s on 16 vCPUs (Intel Xeon).", "melt, quench and vibrations of the glass with PET-MAD, 6 runs (112 atoms): 1,920 to 2,768 s each on 4 vCPUs (AMD EPYC).", "r²SCAN relaxation of the glass in the DFT code, 6 runs (112 atoms): 139 to 294 s each on 16 vCPUs (AMD EPYC, Intel Xeon).", "levels of the glass in the DFT code, once with HSE06 and twice with dielectric-dependent PBE0, 6 runs (112 atoms): 239 to 422 s each on 16 vCPUs (AMD EPYC, Intel Xeon).", "melt and quench of the insulator on the channel with PET-MAD, 10 runs (292 atoms): 765 to 1,965 s each on 16 vCPUs (AMD EPYC, Intel Xeon).", "r²SCAN relaxation of the stack in the DFT code, 10 runs (388 atoms): 215 to 1,196 s each on 16 vCPUs (AMD EPYC, Intel Xeon)."]}